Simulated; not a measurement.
{"formula": "MoNi9Sn2", "space_group": "P4/mmm", "property": "magnetic ground state among collinear orders", "method": {"name": "r²SCAN", "program": "dft", "known_error": "On metals with no moment on V to Ni or in an f shell in our tests, it told rightly whether a magnet has a net moment or is an antiferromagnet in 4 of 7, gave moments to 7 of 18 that have no magnetic order, and made weak magnets' moments several times too large. Its competing phases and elements may have used any of our builds. Put on one zero, their energies agreed within 0.13 meV per atom in nine of ten, but about one magnetic run in fifty ended in another state."}, "notes": ["The moments are spins alone, and a site's is that within a sphere whose radius is about 0.4 of its atom's shortest bond.", "A label such as Ni2 counts that element's sites, in the structure's order.", "The values with spin–orbit coupling rest on a further run, with no atom moved and the spins started along c. All the others leave it out.", "The polarisation is averaged over about 0.1 eV."], "caution": "Some of these results are doubtful; see the notes after them.", "values": {"magnetic_order": "ferromagnetic", "kind_of_order_is_decided_in_this_method": false, "net_moment_μB_per_formula_unit": 0.8, "magnetisation_T": 0.063, "site_moments_μB": {"Mo": 0.27, "Ni2": 0.04, "Ni3": 0.07, "Ni4": 0.07}, "spin_polarisation_at_fermi_level_percent": 35, "with_spin_orbit": {"sizes_of_spin_moments_μB": {"Mo": 0.27}, "net_spin_moment_μB_per_formula_unit": 0.75}, "without_it_on_the_same_k_points": {"sizes_of_spin_moments_μB": {"Mo": 0.27}, "net_spin_moment_μB_per_formula_unit": 0.77}, "list_of_orders": [{"order": "parallel spins", "energy_meV_per_magnetic_atom": 0}, {"order": "spins opposed in all of the Mo–Mo pairs at 10.96 Å", "energy_meV_per_magnetic_atom": 0.9}, {"order": "no moments", "energy_meV_per_magnetic_atom": 6.2}]}, "structure": {"cell": {"a": 3.66, "c": 10.964}, "sites": [["Mo", "1a", 0, 0, 0], ["Ni", "1c", 0.5, 0.5, 0], ["Ni", "2e", 0, 0.5, 0.5], ["Ni", "2h", 0.5, 0.5, 0.328], ["Ni", "4i", 0, 0.5, 0.1564], ["Sn", "2g", 0, 0, 0.3321]], "relaxed_in": "r²SCAN", "starting_structure": "a calculated one from the Alexandria database"}, "ground_state": {"method": "r²SCAN", "program": "dft", "energy_above_hull_meV_per_atom": 34}, "notes_on_the_results": {"notes": ["By their coarse meshes of k-points, the list's energies can be several meV off.", "The magnetic order is undecided, since the lowest states are too close to rank with confidence. One of them has opposed spins and no net moment, and the values are for another. DFT often gives a metal weak moments that the real one lacks, so this one's may not be real.", "This is the lowest state found from eight collinear starts. The list's distances and energies, per Mo, are from rougher runs with fewer k-points, on the structure relaxed from parallel spins. With the full k-points, and relaxed only where that promised a gain, the best other state lies 2.6 meV per Mo higher."]}}